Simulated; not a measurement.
{"formula": "Zn2MnNbO6", "space_group": "P1", "property": "band gap", "method": {"name": "HSE06, without phonons or spin–orbit coupling", "program": "dft", "known_error": "In our tests on 44 magnetic insulators of 3d metals, HSE06 missed the measured gap, mostly an edge of absorption, by 0.7 eV on average, and was usually too wide."}, "notes": ["Whether the gap is direct is judged in the zone of the magnetic cell, which is twice as large as the crystal's primitive cell and folds its bands.", "Excitations within a partly filled d shell can absorb light far below this gap.", "The remaining notes are on the crystal's structure and ground state.", "r²SCAN+U can choose the wrong magnetic order, or give one to a crystal that really has none."], "structure": {"cell": {"a": 5.066, "b": 5.185, "c": 5.403, "alpha": 62.92, "beta": 89.65, "gamma": 61.91}, "sites": [["Zn", "1a", 0, 0, 0], ["Zn", "1a", 0.4944, 0.0283, 0.4439], ["Mn", "1a", 0.7717, 0.4645, 0.3104], ["Nb", "1a", 0.2661, 0.4702, 0.799], ["O", "1a", 0.0295, 0.5799, 0.0854], ["O", "1a", 0.193, 0.9185, 0.6277], ["O", "1a", 0.3732, -0.0064, 0.0918], ["O", "1a", 0.544, 0.3108, 0.5809], ["O", "1a", 0.6653, 0.2979, 0.1014], ["O", "1a", 0.897, 0.579, 0.573]], "relaxed_in": "r²SCAN+U (U = 1.7 eV on Mn)", "starting_structure": "a calculated one from the Alexandria database"}, "values": {"band_gap_eV": 2.63, "gap_type": "indirect", "least_direct_gap_eV": 2.86, "sizes_of_the_largest_moments_within_atomic_spheres_μB": {"Mn": 3.31}}, "ground_state": {"method": "r²SCAN+U", "program": "dft", "energy_above_hull_meV_per_atom": 65, "band_gap_eV": 1.28, "magnetic_order": "antiferromagnetic"}, "run_times": {"this_property": ["HSE06 single point (20 atoms, 32 k-points, spin-polarised): 33 s on 16 vCPUs (AMD EPYC)."]}}